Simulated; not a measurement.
{"formula": "KPbPSe4", "space_group": "P2_1/m", "property": "electric field gradients and quadrupole couplings", "method": {"name": "r²SCAN+rVV10", "program": "dft", "known_error": "In our tests on 74 crystals, 83 quadrupole couplings of various elements lay typically 10% from the measured ones, and within 25% four times in five, though small ones can be far off."}, "notes": ["The gradients are for atoms at rest. Vzz is the tensor's principal value of largest size. A coupling is the size of eQVzz/h, for the isotope's tabulated quadrupole moment Q (Stone, IAEA, INDC(NDS)-0833, 2021). A site's number counts its element's sites in the structure's order.", "Spin–orbit coupling is left out, which can move the gradients at and beside Pb. In our tests it moved some heavy elements' by next to nothing, and Bi's in Bi₂Se₃ by over half.", "We haven't compared a gradient at Pb with measurement, so the known error doesn't cover it.", "The remaining notes are on the crystal's structure and ground state.", "With spin–orbit coupling a gap in r²SCAN+rVV10 is usually too narrow, so it needn't be nearer the real one than the gap without."], "caution": "Some of these results are doubtful; see the notes after them.", "structure": {"cell": {"a": 6.878, "b": 6.924, "c": 8.835, "beta": 107.68}, "sites": [["K", "2e", 0.2245, 0.25, 0.431], ["Pb", "2e", 0.2602, 0.25, 0.951], ["P", "2e", 0.7014, 0.25, 0.806], ["Se", "2e", 0.8815, 0.25, 0.0606], ["Se", "2e", 0.8965, 0.25, 0.6493], ["Se", "4f", 0.4966, 0.5023, 0.7569]], "relaxed_in": "r²SCAN+rVV10", "starting_structure": "a calculated one from the Open Quantum Materials Database"}, "values": {"sites": {"K": {"Vzz_1e21_V_per_m2": 0.92, "asymmetry": 0.92, "Vzz_axis": "at 59° to its shortest bond (to Se)", "isotope": "39K", "quadrupole_coupling_size_MHz": 1.34, "highest_NQR_line_MHz": 0.76}, "Pb": {"Vzz_1e21_V_per_m2": 15.8, "asymmetry": 0.43}, "P": {"Vzz_1e21_V_per_m2": 0.78, "asymmetry": 0.41}, "Se1": {"Vzz_1e21_V_per_m2": 41.3, "asymmetry": 0.22}, "Se2": {"Vzz_1e21_V_per_m2": 43.5, "asymmetry": 0.24}, "Se3": {"Vzz_1e21_V_per_m2": 42.6, "asymmetry": 0.04}}}, "ground_state": {"method": "r²SCAN+rVV10", "program": "dft", "energy_above_hull_meV_per_atom": 0, "magnetic_order": "none"}, "notes_on_the_results": {"notes": ["Where the asymmetry is near 1, Vzz's sign and axis say little.", "The remaining notes are on the crystal's structure and ground state.", "Spin–orbit coupling narrows the gap in r²SCAN+rVV10 little, if at all. In our tests on such compounds of Pb, Bi or Po, that gap was typically 20 to 30% narrower than HSE06's, which may itself be too wide."]}, "run_times": {"this_property": ["r²SCAN+rVV10 single point with electric field gradients (14 atoms, 96 k-points): 19 s on 16 vCPUs (Intel Xeon)."]}}